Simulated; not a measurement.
{"material": "amorphous SiO₂/largely crystalline HfO₂ with an oxide layer of 75% Sn and 25% Nd", "family": "dipole layers between amorphous silica and largely crystalline hafnia", "design": {"dopant": "Sn", "codopant": "Nd", "share": 25}, "added_cations_1e14_per_cm2": {"Nd": 1.81, "Sn": 5.44}, "method": "Learned potentials made this structure. NEP89 quenched the two films, and PET-MAD relaxed them, and then, with every mass set to 25 u, melted the middle of the stack at 5000 K, held it at 3200 K for 4.5 ps, cooled it to 1400 K in 9 ps and then to 100 K, and relaxed it. r²SCAN in our DFT code at 500 eV (PAW, Γ point, dipole correction) then relaxed it for up to 12 steps, towards 0.12 eV/Å. Atoms tagged 0 stayed where the potentials put them, and those tagged 2 moved as one body. The undoped stacks' and crystalline oxides' values were calculated beforehand in our DFT code, with the same PAW files. A threshold shift is the vacuum step of a blank, which is the same stack with a layer of HfO₂, less this stack's. The learned potential is poor for open 4f shells, so it melted La in place of Nd, and only the DFT relaxation tells the two apart. There Nd is trivalent, with its 4f electrons held in the core, so their levels are left out of the gap.", "check_against_measurements": "This method missed its check: for six elements, differences between mean shifts were 0.32 V off, where 0.25 was allowed and predicting no change gives 0.44. That supports a large change's direction, and not its size. The other quantities are unchecked. No measured shift was compared for Nd. No measured shift was compared for Sn.", "limits": "There is no silicon channel, gate metal or fixed charge, and the layer was put at the interface by hand. The potentials have no explicit long-range electrostatics. PET-MAD's energies favour large dipoles more than r²SCAN's do, so it probably exaggerates differences between layers. The slab's free faces can set its gap. The melt's height is fixed by an assumed volume for each oxide, which the added thickness mostly repeats.", "note": "This is one small glass. Its step scatters from glass to glass by 0.6 to 1.2 V, depending on the layer, so only the mean of many is a prediction. A state's shares are as our DFT code divides it among the atoms, and another division would give other shares.", "caution": "Some of these results are doubtful; see the notes after them.", "zero_of_the_shifts": "The blank only adds HfO₂ to HfO₂, which should shift nothing, yet its vacuum step lies 0.26 ± 0.05 V from that of the stack with no layer, for an unknown cause. So the zero of these shifts is unsure by about that much, and those from the blank were mostly more negative than the measured ones. This layer's mean shift is negative from the blank and positive from the stack with no layer, so the calculation doesn't show which way it moves a threshold.", "threshold_shift_of_all_cells_V": {"mean": -0.174, "standard_error": 0.07, "cells": 122, "mean_from_the_stack_with_no_layer": 0.072}, "r2SCAN": {"vacuum_step_hafnia_less_silica_eV": -2.318, "slab_gap_eV": 3.021, "highest_filled_state_shares": {"O": 0.95, "Si": 0.04, "Hf": 0.0, "Sn": 0.01, "Nd": 0.0}, "lowest_empty_state_shares": {"O": 0.61, "Si": 0.02, "Hf": 0.08, "Sn": 0.28, "Nd": 0.01}, "threshold_shift_V": 1.173, "largest_force_left_eV_per_angstrom": 0.712, "dopants": {"Nd": {"effective_coordination_number": 5.8, "oxygen_bond_angstrom": 2.438, "share_of_its_oxygens_on_Si": 0.54, "share_of_its_oxygens_on_Hf": 0.54}, "Sn": {"effective_coordination_number": 4.84, "oxygen_bond_angstrom": 2.024, "share_of_its_oxygens_on_Si": 0.5, "share_of_its_oxygens_on_Hf": 0.42}}, "Si_O_Si_bridges": 39, "oxygens_on_one_Si": 18, "O_O_bonds": 0}, "structure_from_the_learned_potentials": {"cell_angstrom": [10.5, 10.5, 29.0], "elements": "O O O O O O O O O Si O O Si Si O Si Si Si O O O O O O O Si O O O O O Si O O O O O O O O O O Si Si Si O Si O O O Si O O O Si Si O O Si Si Si O Si O Si Si O O Si O Si Si O Hf O O Hf Hf Hf O O Hf Hf O O O O Hf O O O O Hf Hf Hf Hf Hf O O O O Hf Hf O O O Hf O Hf O O O Hf Hf O O Hf O O Hf O Hf O O O Hf Hf O O O O O O Hf O O O O O O O O O O O O O Sn Sn O O O O O O Sn Sn O Nd O O O Sn Sn Nd O O", "tags": "01101110110101000101001000100111001000011100110111111101000100000100111121112212122111121122111111222112222212221121222222121221111122122212111111111111111111111111111", "positions_angstrom": [[2.528, 2.356, 7.62], [3.169, 8.419, 10.558], [9.147, 2.931, 11.636], [9.384, 2.866, 5.348], [4.609, 4.433, 12.118], [0.352, 7.725, 13.131], [3.683, 1.1, 15.935], [5.701, 1.542, 8.006], [4.34, 2.4, 10.271], [1.818, 8.098, 9.758], [9.777, 0.232, 5.617], [1.044, 7.008, 10.723], [1.121, 2.605, 8.394], [5.309, 6.35, 15.841], [4.651, 5.591, 5.078], [5.046, 5.304, 8.232], [5.757, 1.38, 6.393], [9.858, 9.951, 9.626], [10.267, 6.33, 7.433], [0.087, 3.58, 16.491], [6.161, 8.542, 7.735], [0.676, 4.146, 8.238], [4.493, 9.393, 12.654], [8.3, 8.687, 6.066], [2.06, 7.514, 8.218], [2.782, 2.344, 6.002], [2.293, 3.954, 11.332], [6.246, 7.569, 5.292], [6.214, 5.723, 7.2], [9.183, 9.152, 10.986], [9.309, 0.922, 9.932], [1.164, 6.565, 12.36], [2.756, 3.814, 5.314], [6.211, 10.37, 5.918], [7.03, 2.254, 10.128], [10.495, 1.789, 7.553], [9.468, 9.701, 8.072], [2.093, 6.323, 5.909], [4.251, 1.66, 5.78], [5.711, 8.795, 10.313], [1.027, 2.236, 9.933], [7.551, 7.086, 9.53], [6.706, 8.83, 6.238], [8.045, 3.649, 5.934], [4.558, 8.407, 11.385], [4.734, 5.712, 14.429], [3.29, 5.213, 5.896], [7.464, 8.61, 12.84], [5.778, 7.862, 15.411], [4.926, 6.624, 9.158], [3.693, 3.182, 11.562], [5.68, 4.065, 8.985], [7.769, 0.667, 12.006], [0.906, 9.455, 9.708], [1.117, 7.121, 6.947], [8.316, 1.745, 10.923], [1.428, 1.684, 5.353], [7.371, 4.934, 5.106], [9.78, 4.975, 8.199], [4.241, 5.807, 12.883], [6.162, 5.963, 5.595], [6.855, 2.518, 5.957], [9.676, 9.382, 6.501], [8.59, 4.231, 7.374], [10.389, 1.69, 5.921], [6.141, 7.749, 9.135], [3.717, 4.89, 7.426], [0.492, 8.458, 6.256], [8.518, 9.81, 12.435], [9.528, 5.043, 9.816], [5.655, 2.498, 9.331], [1.403, 4.06, 15.656], [3.498, 9.071, 23.922], [7.097, 9.541, 18.542], [10.399, 2.807, 20.111], [8.948, 0.413, 18.298], [1.749, 2.67, 23.492], [1.75, 7.919, 23.49], [10.412, 4.177, 18.536], [7.001, 6.63, 23.858], [7.009, 2.851, 19.85], [3.498, 5.255, 22.392], [5.249, 7.918, 23.49], [3.579, 5.586, 19.954], [6.74, 5.553, 19.862], [2.876, 4.0, 16.377], [5.037, 0.626, 18.233], [0.002, 0.005, 22.391], [0.014, 0.237, 20.26], [5.135, 3.492, 18.302], [10.497, 3.821, 23.916], [5.248, 9.385, 22.102], [1.702, 1.665, 19.858], [7.081, 4.192, 18.066], [5.299, 7.045, 19.833], [0.042, 9.554, 18.424], [0.68, 9.26, 14.537], [0.058, 5.526, 20.245], [10.5, 6.631, 23.858], [3.5, 1.381, 23.864], [1.75, 4.134, 22.1], [5.21, 1.906, 19.826], [3.505, 9.6, 18.698], [8.751, 9.389, 22.098], [1.751, 1.408, 21.91], [8.752, 6.66, 21.904], [8.749, 2.668, 23.485], [10.5, 9.072, 23.916], [8.718, 1.704, 19.834], [6.996, 3.819, 23.911], [5.246, 1.406, 21.904], [7.0, 1.379, 23.855], [8.745, 6.909, 19.704], [1.737, 6.925, 19.799], [5.249, 6.657, 21.907], [1.664, 3.107, 18.48], [5.247, 2.669, 23.485], [8.748, 4.138, 22.097], [8.755, 1.409, 21.902], [10.498, 5.254, 22.39], [1.752, 6.656, 21.907], [6.999, 0.003, 22.389], [1.792, 0.256, 18.385], [3.499, 3.822, 23.918], [3.442, 8.122, 20.106], [6.998, 5.254, 22.39], [3.499, 0.004, 22.396], [1.586, 5.681, 18.127], [6.923, 2.658, 16.48], [3.462, 2.816, 20.1], [5.283, 8.521, 18.362], [8.722, 8.365, 18.241], [1.752, 9.383, 22.098], [8.75, 7.921, 23.486], [7.045, 8.048, 20.131], [3.499, 6.629, 23.862], [10.499, 1.38, 23.862], [5.247, 4.136, 22.096], [3.533, 0.288, 20.304], [7.0, 9.07, 23.915], [7.008, 0.29, 20.186], [5.042, 6.977, 12.067], [1.912, 8.236, 18.054], [8.803, 5.498, 18.278], [6.427, 5.532, 16.651], [1.481, 3.08, 14.356], [2.278, 8.336, 15.27], [5.904, 9.211, 14.015], [2.798, 1.623, 14.285], [1.176, 5.64, 15.274], [1.653, 0.183, 13.748], [6.053, 0.597, 14.395], [7.076, 10.325, 16.674], [0.098, 5.311, 12.312], [9.436, 10.099, 13.697], [0.343, 3.77, 11.029], [3.303, 4.229, 18.367], [4.072, 6.399, 16.958], [8.705, 6.748, 11.322], [2.676, 6.272, 12.818], [0.057, 8.04, 19.873], [3.741, 2.027, 12.67], [5.623, 1.185, 16.288], [2.184, 6.84, 16.477], [8.976, 1.422, 16.17], [10.456, 9.855, 16.347], [8.802, 2.96, 18.13]]}, "structure_after_r2SCAN": {"cell_angstrom": [10.5, 10.5, 29.0], "elements": "O O O O O O O O O Si O O Si Si O Si Si Si O O O O O O O Si O O O O O Si O O O O O O O O O O Si Si Si O Si O O O Si O O O Si Si O O Si Si Si O Si O Si Si O O Si O Si Si O Hf O O Hf Hf Hf O O Hf Hf O O O O Hf O O O O Hf Hf Hf Hf Hf O O O O Hf Hf O O O Hf O Hf O O O Hf Hf O O Hf O O Hf O Hf O O O Hf Hf O O O O O O Hf O O O O O O O O O O O O O Sn Sn O O O O O O Sn Sn O Nd O O O Sn Sn Nd O O", "tags": "01101110110101000101001000100111001000011100110111111101000100000100111121112212122111121122111111222112222212221121222222121221111122122212111111111111111111111111111", "positions_angstrom": [[2.528, 2.356, 7.62], [3.14, 8.447, 10.622], [9.083, 2.772, 11.731], [9.384, 2.866, 5.348], [4.644, 4.516, 11.636], [0.338, 7.704, 12.923], [3.472, 0.952, 15.506], [5.701, 1.542, 8.006], [4.355, 2.253, 10.245], [1.844, 8.111, 9.732], [9.777, 0.232, 5.617], [1.043, 6.958, 10.582], [1.121, 2.605, 8.394], [5.066, 5.966, 15.482], [4.651, 5.591, 5.078], [5.046, 5.304, 8.232], [5.757, 1.38, 6.393], [9.88, 9.929, 9.603], [10.267, 6.33, 7.433], [-0.355, 3.26, 15.81], [6.161, 8.542, 7.735], [0.676, 4.146, 8.238], [4.562, 9.384, 12.726], [8.3, 8.687, 6.066], [2.06, 7.514, 8.218], [2.782, 2.344, 6.002], [2.301, 3.899, 11.221], [6.246, 7.569, 5.292], [6.214, 5.723, 7.2], [9.172, 9.045, 10.884], [9.329, 0.888, 9.937], [1.146, 6.513, 12.178], [2.756, 3.814, 5.314], [6.211, 10.37, 5.918], [7.056, 2.308, 10.079], [10.495, 1.789, 7.553], [9.468, 9.701, 8.072], [2.093, 6.323, 5.909], [4.251, 1.66, 5.78], [5.668, 8.847, 10.285], [1.008, 2.175, 9.926], [7.513, 7.102, 9.518], [6.706, 8.83, 6.238], [8.045, 3.649, 5.934], [4.564, 8.466, 11.405], [4.667, 5.249, 14.078], [3.29, 5.213, 5.896], [7.506, 8.454, 12.795], [5.446, 7.466, 15.064], [4.908, 6.631, 9.148], [3.729, 3.183, 11.421], [5.628, 4.048, 8.989], [7.607, 0.489, 11.777], [0.929, 9.464, 9.705], [1.117, 7.121, 6.947], [8.266, 1.671, 10.878], [1.428, 1.684, 5.353], [7.371, 4.934, 5.106], [9.78, 4.975, 8.199], [4.22, 5.732, 12.587], [6.162, 5.963, 5.595], [6.855, 2.518, 5.957], [9.676, 9.382, 6.501], [8.59, 4.231, 7.374], [10.389, 1.69, 5.921], [6.114, 7.764, 9.141], [3.717, 4.89, 7.426], [0.492, 8.458, 6.256], [8.425, 9.699, 12.249], [9.481, 4.968, 9.808], [5.658, 2.483, 9.314], [0.815, 3.875, 14.89], [3.189, 8.603, 23.348], [6.739, 9.068, 18.008], [10.165, 2.344, 19.524], [8.476, -0.044, 17.693], [1.44, 2.202, 22.918], [1.44, 7.451, 22.915], [10.143, 3.725, 17.953], [6.692, 6.162, 23.284], [6.669, 2.378, 19.286], [3.189, 4.787, 21.817], [4.94, 7.45, 22.916], [3.27, 5.113, 19.355], [6.475, 5.065, 19.453], [2.342, 3.484, 15.495], [4.864, 0.129, 17.695], [-0.307, -0.463, 21.817], [-0.362, -0.199, 19.664], [4.767, 2.996, 17.635], [10.188, 3.352, 23.341], [4.939, 8.917, 21.528], [1.428, 1.256, 19.276], [6.832, 3.758, 17.646], [4.962, 6.539, 19.264], [-0.331, 9.146, 17.916], [0.69, 9.256, 14.189], [-0.206, 5.05, 19.663], [10.191, 6.163, 23.284], [3.191, 0.912, 23.29], [1.44, 3.666, 21.526], [4.868, 1.438, 19.284], [3.196, 9.131, 18.146], [8.442, 8.921, 21.524], [1.442, 0.94, 21.336], [8.443, 6.192, 21.33], [8.44, 2.2, 22.911], [10.191, 8.604, 23.342], [8.418, 1.24, 19.256], [6.687, 3.351, 23.337], [4.937, 0.938, 21.33], [6.691, 0.911, 23.281], [8.448, 6.476, 19.159], [1.417, 6.45, 19.247], [4.94, 6.189, 21.332], [1.413, 2.644, 17.782], [4.938, 2.201, 22.911], [8.439, 3.669, 21.523], [8.446, 0.941, 21.328], [10.189, 4.786, 21.816], [1.442, 6.188, 21.332], [6.69, -0.465, 21.815], [1.502, -0.198, 17.877], [3.19, 3.354, 23.343], [3.124, 7.653, 19.554], [6.689, 4.786, 21.816], [3.19, -0.464, 21.821], [1.32, 5.219, 17.512], [6.735, 2.331, 16.092], [3.142, 2.371, 19.529], [4.926, 8.011, 17.806], [8.42, 7.925, 17.692], [1.443, 8.915, 21.524], [8.441, 7.453, 22.912], [6.715, 7.583, 19.515], [3.19, 6.161, 23.288], [10.19, 0.912, 23.287], [4.938, 3.668, 21.521], [3.282, -0.168, 19.728], [6.69, 8.602, 23.341], [6.709, -0.183, 19.656], [5.028, 7.002, 12.014], [1.534, 7.792, 17.568], [8.527, 5.055, 17.763], [6.12, 5.231, 16.434], [0.946, 3.053, 13.466], [2.207, 8.229, 15.015], [6.012, 9.086, 14.062], [2.526, 1.829, 14.053], [0.735, 5.501, 14.802], [1.556, 0.279, 13.457], [6.327, 0.586, 14.097], [6.638, 9.664, 16.001], [0.06, 5.293, 12.191], [9.356, 10.152, 13.48], [0.342, 3.549, 11.228], [2.991, 3.846, 17.655], [3.684, 5.818, 16.451], [8.739, 6.628, 11.217], [2.646, 6.209, 12.683], [-0.263, 7.587, 19.355], [3.865, 2.316, 12.77], [5.362, 0.988, 15.833], [1.892, 6.575, 15.953], [8.571, 0.928, 15.476], [10.216, 9.604, 15.909], [8.564, 2.528, 17.644]]}, "notes_on_the_results": {"known_limit": "Where our DFT code holds a lanthanide's 4f shell in the core, it uses pslibrary's PAW files with an added f projector. That projector was set by agreement with VASP, so a repeat in VASP isn't wholly independent. "}, "run_times": ["melt and quench of 2 cells with the learned potential PET-MAD, 64 runs (167 atoms): 2,183 to 5,127 s each on 4 vCPUs (AMD EPYC, Intel Xeon).", "r²SCAN relaxation in our DFT code, 128 runs (167 atoms): 126 to 1,354 s each on 16 vCPUs (AMD EPYC, Intel Xeon).", "HSE06 single point in our DFT code, 3 runs (167 atoms): 932 to 1,155 s each on 16 vCPUs (Intel Xeon)."]}